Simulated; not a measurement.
{"formula": "Tl4CrBr6", "space_group": "P4/mnc", "property": "a calculation that gave no result", "of": {"calculation": "magnetocrystalline anisotropy", "settings": {"functional": "r2SCAN", "self-consistent": false}}, "method": {"name": "magnetocrystalline anisotropy, for the crystal as relaxed in r²SCAN+U+rVV10 (U = 1 eV on Cr)", "program": "dft"}, "notes": ["The remaining notes are on the crystal's structure and ground state.", "In our tests on five chlorides and bromides, the gap in r²SCAN with a U was up to 1.5 eV too narrow.", "r²SCAN+U+rVV10 can choose the wrong magnetic order, or give one to a crystal that really has none."], "caution": "The crystal's structure or ground state is in some doubt; see the notes after the results.", "structure": {"cell": {"a": 8.595, "c": 9.099}, "sites": [["Tl", "8g", 0.1445, 0.6445, 0.25], ["Cr", "2a", 0, 0, 0], ["Br", "4e", 0, 0, 0.2785], ["Br", "8h", 0.1389, 0.2957, 0]], "relaxed_in": "r²SCAN+U+rVV10 (U = 1 eV on Cr)", "starting_structure": "a calculated one from the Alexandria database"}, "ground_state": {"method": "r²SCAN+U+rVV10", "program": "dft", "energy_above_hull_meV_per_atom": 0, "magnetic_order": "antiferromagnetic", "kind_of_order_is_decided_in_this_method": false}, "notes_on_the_results": {"notes": ["The anisotropy is not settled, since the spins' response to spin–orbit coupling comes out unstable in second variation. Self-consistent runs, which don't need that response, weren't made. An unstable response may be the method's fault, or the calculated collinear order may be no minimum.", "The remaining notes are on the crystal's structure and ground state.", "The magnetic order is undecided, since the lowest states are too close to rank with confidence. The spins lie 7.6 Å or more apart and hardly couple, so they would be paramagnetic at all but the lowest temperatures.", "The gap depends on the order: in r²SCAN+U+rVV10 and on the same k-points, another state, with a net moment of 4.0 μB per formula unit, has a gap that is 0.23 eV narrower."]}, "run_times": {"this_calculation": ["r²SCAN single point with force-theorem magnetic anisotropy, stopped by an error, 3 runs (22 atoms, 3×3×3 k-mesh, spin-polarised): 45 to 94 s each on 16 vCPUs (Intel Xeon), summing to 3.5 min.", "r²SCAN single point, 2 runs (22 atoms, spin-polarised): 13 s (3×3×3 k-mesh) and 13 s (32 k-points) on 16 vCPUs (AMD EPYC).", "pymatgen, Ewald sums of magnetic dipoles: 1 s on 4 vCPUs (AMD EPYC).", "Together these used 62 vCPU-minutes."]}}